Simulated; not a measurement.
{"formula": "LaCoB", "space_group": "P4/nmm", "property": "magnetic moments under pressure", "method": {"name": "r²SCAN+rVV10, from cells of slightly less and more volume with the shape and atoms relaxed, at 0 K", "program": "dft", "known_error": "In our tests of r²SCAN on three strongly magnetic metals, the net moment's fall with pressure was within 12% of the measured one in two of them, but three times too small in YFe₂, and in 29 crystals whose d ln m/d ln V was 1 or more, another meta-GGA found no magnetic order in half, and typically differed by a factor of two in the rest."}, "notes": ["Its molecules, chains or layers are only weakly bound to one another, so the modulus, and any slope per GPa, is rough."], "caution": "The crystal's structure or ground state is in some doubt; see the notes after the results.", "values": {"log_moment_slope_with_log_volume": -3.14, "hydrostatic_bulk_modulus_GPa": 59.0}, "structure": {"origin_choice": 2, "cell": {"a": 3.573, "c": 8.345}, "sites": [["La", "2c", 0.25, 0.25, 0.2887], ["Co", "2a", 0.75, 0.25, 0], ["B", "2c", 0.25, 0.25, 0.8926]], "relaxed_in": "r²SCAN+rVV10", "starting_structure": "a calculated one, made by putting other elements into a structure from the Materials Project or the Crystallography Open Database and relaxing it with the learned potential PET-OMat"}, "ground_state": {"method": "r²SCAN+rVV10", "program": "dft", "energy_above_hull_meV_per_atom": 0, "magnetic_order": "ferromagnetic", "kind_of_order_is_decided_in_this_method": false}, "notes_on_the_results": {"notes": ["With 2% less and more volume (steps of 0.02 in ln V), and the shape and atoms relaxed, in the same magnetic order, the pressure changes by +1.24 and −1.12 GPa, which is a bulk modulus of 59.0 GPa. Each 1% of volume changes a by 0.15% and c by 0.69%.", "The integral of the spin density's size, which is 0.14 μB per atom, changes by +6.97% when squeezed and by −5.58% when stretched, so d ln m/d ln V is −3.14. The net moment changes by +0.022 and −0.017 μB per formula unit.", "The remaining notes are on the crystal's structure and ground state.", "DFT often gives a metal weak moments that the real one lacks, so this one's may not be real."]}, "run_times": {"this_property": ["r²SCAN+rVV10 relaxation in a fixed cell, 5 runs (6 atoms, 784 k-points, spin-polarised): from 11 s (1 step) to 20 s (3 steps) on 16 vCPUs (AMD EPYC), summing to 78 s."]}}